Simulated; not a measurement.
{"formula": "ZrN", "space_group": "Fm-3m", "property": "the elastic constants, and the bulk, shear and Young's moduli", "method": {"name": "small strains, starting from the crystal as relaxed in optB86b-vdW", "program": "VASP 6.6.1", "run_in": "optB86b-vdW", "as_run": ["VASP strained the relaxed crystal, in optB86b-vdW."], "in_general": "The cell is strained slightly along each independent direction, its atoms are relaxed, and the elastic constants are read from the stresses, in the ground state's own method and magnetic order. The moduli are Hill's means for a dense polycrystal at 0 K. They say how a perfect crystal gives at first, and nothing of when it yields or breaks. Our DFT code, VASP or ABINIT gives the forces and stresses, and our own scripts fit the constants to them. Outside our DFT code they also relax the atoms, and they correct VASP's stress for its cutoff."}, "notes": ["VASP strained the relaxed crystal, in optB86b-vdW."], "values": {"bulk_modulus_in_GPa": 261, "shear_modulus_in_GPa": 154, "Young's_modulus_in_GPa": 386}, "structure": {"cell": {"a": 4.576}, "sites": [["Zr", "4a", 0, 0, 0], ["N", "4b", 0.5, 0.5, 0.5]], "relaxed_in": "optB86b-vdW", "starting_structure": "a measured one from the Crystallography Open Database"}, "notes_on_the_results": {"notes": ["Elastic constants in GPa (atoms relaxed under strains of about 2%): C₁₁ = 565, C₁₂ = 110, C₄₄ = 118.", "A polycrystal, by Hill's mean: bulk modulus 261 GPa, shear modulus 154 GPa, Young's modulus 386 GPa, Poisson's ratio 0.25."]}, "run_times": {"this_calculation": ["The learned potential PET-OMat, finite-difference Hessian to precondition DFT's relaxation, 2 runs (2 atoms): 1 s each on 4 vCPUs (Intel Xeon).", "VASP, optB86b-vdW relaxation in a fixed cell for the elastic constants, 2 runs (2 atoms, 25×25×25 k-mesh, 1 step): 1.7 to 1.8 min each on 16 vCPUs.", "Together these used 56 vCPU-minutes."]}}